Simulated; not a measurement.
{"formula": "Ca2B2O5", "space_group": "P2_12_12_1", "property": "Seebeck coefficient against doping and temperature", "of": {"carriers": "holes"}, "method": {"name": "Boltzmann equation at a constant relaxation time, on HSE06's bands with spin–orbit coupling, as our own script fitted them to its levels and r²SCAN's", "program": "The DFT code and BoltzTraP2 26.3.1", "known_error": "In our only tests with gaps over 1 eV in r²SCAN, on three oxides and TiCoSb, whose gaps reach 2.2 eV, it fell short of all 14 measured coefficients, typically by a third. Our checks add no k-points between the lines that a note describes, so a value can occasionally be off by several times what they show, above all where many bands cross near an edge, as in a supercell."}, "notes": ["Each mass is that of one parabolic band with as many holes and the same conductivity or Seebeck coefficient.", "The values without an axis are for grains of all orientations side by side.", "While one sign of carrier conducts, the coefficient depends on how the relaxation time changes with energy, and not on its length. The second set of values has scattering in proportion to the density of states, which in doped crystals missed measurements by more, nearly always falling short, and sometimes had the wrong sign.", "Doping only moves the Fermi level in the static crystal's bands, which is crude at 10²¹ per cm³. Phonon drag and polarons are left out, and whether the crystal can be so doped or so heated isn't calculated.", "The remaining notes are on the crystal's structure and ground state.", "The gap in r²SCAN is typically 20 to 30% too narrow, by our tests."], "caution": "Some of these results are doubtful; see the notes after them.", "values": {"net_doping_per_cm3": [1e+18, 1e+19, 1e+20, 1e+21], "seebeck_coefficient_microvolt_per_K": {"300 K": [725, 527, 328, 129], "600 K": [776, 577, 378, 179], "900 K": [810, 611, 413, 215]}, "seebeck_coefficient_with_scattering_by_density_of_states_microvolt_per_K": {"300 K": [717, 518, 319, 118], "600 K": [761, 562, 364, 163], "900 K": [789, 591, 392, 192]}, "seebeck_coefficient_by_axis_microvolt_per_K": {"a": {"300 K": [738, 540, 342, 148], "600 K": [792, 593, 395, 195], "900 K": [813, 615, 416, 215]}, "b": {"300 K": [719, 521, 322, 119], "600 K": [758, 559, 360, 158], "900 K": [790, 592, 393, 194]}, "c": {"300 K": [null, null, null, null], "600 K": [null, null, null, null], "900 K": [null, null, null, null]}}, "conductivity_over_relaxation_time_1e18_per_ohm_m_s": {"300 K": [0.0034, 0.034, 0.34, 3.2], "600 K": [0.0027, 0.027, 0.27, 2.5], "900 K": [0.0022, 0.022, 0.22, 2.0]}, "conductivity_over_relaxation_time_by_axis_1e18_per_ohm_m_s": {"a": {"300 K": [0.0032, 0.032, 0.32, 3.1], "600 K": [0.0029, 0.029, 0.29, 2.8], "900 K": [0.0025, 0.025, 0.25, 2.3]}, "b": {"300 K": [0.0059, 0.059, 0.58, 5.3], "600 K": [0.0043, 0.043, 0.42, 3.8], "900 K": [0.0031, 0.031, 0.31, 2.8]}, "c": {"300 K": [null, null, null, null], "600 K": [null, null, null, null], "900 K": [null, null, null, null]}}, "fermi_level_below_the_valence_band_top_eV": {"300 K": [-0.17, -0.11, -0.05, 0.03], "600 K": [-0.38, -0.26, -0.14, 0.0], "900 K": [-0.6, -0.42, -0.24, -0.05]}, "conductivity_mass_in_electron_masses": {"300 K": [8.3, 8.3, 8.3, 8.9], "600 K": [10, 10, 10, 11], "900 K": [13, 13, 13, 14]}, "seebeck_mass_in_electron_masses": {"300 K": [6.0, 6.0, 5.9, 5.0], "600 K": [4.4, 4.4, 4.4, 4.0], "900 K": [3.9, 3.9, 3.8, 3.6]}, "highest_power_factor_over_relaxation_time_1e10_W_per_m_K2_s": {"300 K": 5.9, "600 K": 8.1, "900 K": 9.4}, "doping_at_that_power_factor_per_cm3": {"300 K": 6e+20, "600 K": 9e+20, "900 K": 1e+21}, "seebeck_coefficient_at_that_power_factor_microvolt_per_K": {"300 K": 179, "600 K": 189, "900 K": 215}, "gap_of_these_bands_eV": 6.54}, "structure": {"cell": {"a": 3.545, "b": 6.342, "c": 19.217}, "sites": [["Ca", "4a", 0.2045, 0.1988, 0.2893], ["Ca", "4a", 0.2027, 0.058, 0.5619], ["B", "4a", 0.1439, 0.4984, 0.5825], ["B", "4a", 0.1845, 0.2841, 0.8437], ["O", "4a", 0.0019, 0.2019, 0.9039], ["O", "4a", 0.1879, 0.5154, 0.3523], ["O", "4a", 0.2007, 0.4422, 0.5153], ["O", "4a", 0.2072, 0.3596, 0.635], ["O", "4a", 0.2094, 0.1745, 0.7832]], "relaxed_in": "r²SCAN", "starting_structure": "a measured one from the Crystallography Open Database"}, "ground_state": {"method": "r²SCAN", "program": "dft", "energy_above_hull_meV_per_atom": 0, "magnetic_order": "none"}, "notes_on_the_results": {"notes": ["The holes are so heavy that they may hop rather than move in bands, which the calculation assumes.", "The bands are r²SCAN's, corrected by a fit to HSE06's own levels at 36 k-points. Near the edges the fit misses a point that is left out of it by about 2 meV, on average.", "The bands have a gap of 6.54 eV, against a gap of 5.40 eV in r²SCAN with spin–orbit coupling.", "The sums count the calculated bands' states within 1.2 eV of the band edges, with BoltzTraP2's limit on the Fermi function's argument (fd._FD_XMAX) set to 60. For the second set, our script finds the mean squared velocity at each energy in bins of 0.005 meV, on up to eight randomly shifted k-meshes.", "BoltzTraP2 interpolated the bands from 531 k-points that symmetry leaves distinct, and misses further points near the edges by about 1 meV. The crystal's lattice planes lie up to 19.2 Å apart, so each k-point near a band edge was put on a line of 16 across the zone, at right angles to those planes. As a check, the sums were repeated with lines of half as many, and with a Fourier series that is smoother from one line to the next, each time with other random shifts. That changes the given tables of Seebeck coefficients and conductivities by 2% or less, with a coefficient's size taken as at least 86 μV/K and at most 500. Any that it changes by over 5%, or doesn't give, is null, as is an axis's coefficient wherever its conductivity is. So is any mass or power factor that rests on one, or itself changes by over 10%, or whose best doping isn't settled.", "The highest power factor is sought among the dopings of 10¹⁷ to 10²¹ per cm³ that give the coefficient the carriers' own sign, and leave the Fermi level within 0.5 eV of the gap. At 900 K it is still rising at one of those limits."]}, "run_times": {"this_property": ["r²SCAN+SOC single point with band energies, 4 runs (36 atoms, 24 k-points): from 31 s (bands at 6 k-points) to 1.9 min (bands at 44 k-points) on 16 vCPUs (AMD EPYC), summing to 5.1 min.", "Gaussian-process model of a hybrid's correction to the bands, 3 runs: 1 to 3 s each on 4 vCPUs (AMD EPYC), summing to 6 s.", "HSE06+SOC single point with band energies, 5 runs (36 atoms, 15 k-points, bands at 6 k-points, light settings): 72 s to 2.3 min each on 32 vCPUs (AMD EPYC), summing to 9.7 min.", "r²SCAN+SOC single point with band energies, 7 runs (36 atoms, 24 k-points): from 3.4 min to 6.5 min (both of those: bands at 63 k-points) on 16 vCPUs (Intel Xeon), summing to 33 min.", "BoltzTraP2, band interpolation and Boltzmann transport, 3 runs (36 atoms, 46 bands): from 64 s (295 irreducible k-points) to 2.4 min (531 irreducible k-points) on 4 vCPUs (AMD EPYC), summing to 4.9 min.", "Together these used 16 vCPU-hours."]}}